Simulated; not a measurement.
{"material": "rutile TiO₂ with 2 Y for Ti and 1 O vacancy in 24 formula units, in the lowest arrangement found, stress-free", "wanted": "its permittivity, soft modes and gap, as a capacitor's dielectric", "series": ["rutile TiO₂ with 2 M for Ti and 1 O vacancy in 24 formula units, in the lowest arrangement found, stress-free: M changes", "rutile TiO₂ with n times 2 Y for Ti and 1 O vacancy, in the lowest arrangement found, stress-free: the share changes"], "method": "Plane-wave PAW DFT in VASP 6.6.1 (a patched build, r10), at 0 K and without spin, in a neutral periodic cell, Ti₂₂Y₂O₄₇. It has a cutoff of 600 eV, mostly the GW potentials, a correction for Pulay stress, and 4 k-points, moved a quarter of a step off Γ. The learned potential PET-MAD relaxed all 100 distinct arrangements of the added and missing atoms. It then searched for distortions from 222 shaken starts, and PBEsol relaxed its lowest 6 minima and went on from the lowest. The arrangements had two searches, of which the second and longer favoured symmetric ones, and replaced the first only if PBEsol put it 3 meV per formula unit lower. As the cell repeats, its added Y atoms form endless rows of sites under 4.7 Å apart. Each functional relaxed the atoms and the lattice itself, and went on downhill wherever a vibration at Γ was unstable, alone or with a strain, whose stiffness was taken from the learned potential. So only distortions with this cell's period were tried. Force constants are by central differences: along all 210 directions in PBEsol, and along the soft and polar ones (30 in r²SCAN+rVV10 and 33 in the LDA) in the others, with PBEsol's between the rest. Optical permittivities and Born charges are by perturbation theory, which VASP doesn't have for meta-GGAs. So each permittivity that is labelled r²SCAN+rVV10 has that functional's structure and forces, but PBEsol's optical part and Born charges on that structure. For fields of 1 MV/cm, the atoms are relaxed at fixed strain under the field's forces on their zero-field Born charges, with the symmetry that the field leaves. Gaps are on a finer mesh through Γ. A hybrid's is for the r²SCAN+rVV10 structure, as PBEsol's gap there plus the hybrid's change from it on a coarse mesh. The dielectric-dependent hybrid is PBE0 with its share of exact exchange set to 1 over PBEsol's mean optical permittivity there.", "definitions": "Permittivities are relative and at fixed strain, for one domain with classical ions at 0 K, and have no part from moving walls, hopping defects or carriers. a, b and c are the conventional axes of the ideal rutile structure, as this cell deforms them. Where it shears them, values along a, b and c are along the three perpendicular directions that lie nearest to them. A mean is a third of the trace. A numerical range is for every force constant being 0.1 eV/Å² stiffer or softer, and a permittivity is given as over a value where a direction that carries a dipole is too flat to resolve. The permittivity between two fields is the change in electric displacement over the change in field, each applied to the relaxed cell. An axis's soft mode is the lowest transverse vibration that gives at least a tenth of the ions' permittivity along it, or else the one that gives most. Where several give about a tenth, a slight change in the forces can change which that is. A negative frequency is an imaginary one. A polar distortion is one that allows a polarisation which the ions on their ideal sites wouldn't, and may be only a dopant's off-centring. Shifts are from the nearest ideal sites, less the anions' mean shift. Their polarisation has no part from the electrons, and includes that of the atoms that move around a dopant or vacancy, which isn't ferroelectricity. Space groups hold within 0.012 Å, and coordinations are Hoppe's effective ones. A cell's framework is the bonds of the cations on Ti's sites, up to 1.3 times each one's mean length. The cell counts as its phase while it keeps most of the ideal framework's bonds, gains few others, and keeps roughly its shape, so it may be tilted, distorted, or rebuilt around a dopant.", "known_errors": ["Against measurements, where the first method is judged by marks that were set beforehand. In these checks alone, a cell with any polar distortion counts as having a 1/ε of 0, since none of the measured crystals is ferroelectric.", "1/ε of rutile, anatase, SnO₂ and GeO₂ at room temperature, in r²SCAN+rVV10, PBEsol and the LDA: 7 values are off by a mean 27%, 31% and 21%, or with signs −23%, −31% and −19% (mark 20%). That misses.", "1/ε of rutile, titanates and BaZrO₃ under 50 K, in r²SCAN+rVV10, PBEsol and the LDA: 6 values are off by a mean 32%, 49% and 31%, or with signs −27%, −49% and −2.7% (mark 20%). That misses.", "1/ε between undoped oxides or their axes, in r²SCAN+rVV10, PBEsol and the LDA: 20 changes are off by 23%, 24% and 26% of their mean size (mark 50%); the sign is right in 20, 20 and 20 of 20 (mark 80%). That passes. Scored again afterwards, with each polar cell's own permittivity: 20 changes are off by 24%, 26% and 26% of their mean size; the sign is right in 20, 19 and 20 of 20.", "1/ε with doping or alloying, in rutile, perovskites and MgO, where Al in rutile has only a sign, in r²SCAN+rVV10, PBEsol and the LDA: 7 changes are off by 132%, 122% and 136% of their mean size (mark 50%); the sign is right in 8, 5 and 7 of 10 (mark 80%). That misses. Scored again afterwards, with each polar cell's own permittivity: 7 changes are off by 62%, 72% and 63% of their mean size; the sign is right in 8, 6 and 7 of 10.", "SrTiO₃'s permittivity between ±1 MV/cm at room temperature, from a fit that is probably extrapolated, and which of two directions in rutile a field lowers more, in r²SCAN+rVV10, PBEsol and the LDA: 1 value is off by 39%, 54% and 17%, or with signs 39%, 54% and 17% (mark 30%); the sign is right in 1, 1 and 1 of 1 (mark 100%). That misses.", "Undoped oxides' soft modes at room temperature, in r²SCAN+rVV10, PBEsol and the LDA: 11 values are off by a mean 17%, 27% and 15%, or with signs −14%, −27% and −9% (mark 15%). That misses.", "Undoped oxides' lattice constants at room temperature, in r²SCAN+rVV10, PBEsol and the LDA: 12 values are off by a mean 0.2%, 0.3% and 1.2%, or with signs −0.2%, −0.3% and −1.2% (mark 0.5%). That passes.", "Undoped oxides' optical permittivity, which for the first method is PBEsol's on its structure, in r²SCAN+rVV10, PBEsol and the LDA: 7 values are off by a mean 15%, 16% and 15%, or with signs 15%, 16% and 15% (mark 10%). That misses.", "Undoped oxides' gaps, mostly optical ones, in HSE06, the dielectric-dependent hybrid, r²SCAN+rVV10, PBEsol and the LDA: 18 values are off by a mean 8%, 6%, 29%, 42% and 40%, or with signs −2.6%, 3.0%, −29%, −42% and −40% (mark 10%); 11 changes are off by 38%, 20%, 38%, 48% and 43% of their mean size (mark 50%); the sign is right in 10, 11, 10, 9 and 10 of 11 (mark 80%). That passes.", "Undoped rutile TiO₂ is much too soft here. Its permittivity in r²SCAN+rVV10 is about 270 along a and 440 along c, against a measured 90 and 167 at room temperature, and 115 and 251 at 4 K (Samara and Peercy). So it probably turns polar too readily with strain or dopants. In PBEsol even the stress-free crystal distorts, by its vibration at (½, ½, ¼), which the real one doesn't.", "A ferroelectric cell's permittivity is that of one frozen domain. So a dopant or strain that makes it more polar can lower it here, and yet raise it at room temperature, by bringing the Curie point nearer. No such permittivity has a check against measurements.", "A finer k-mesh moved a soft mode's force constant by up to 0.1 eV/Å² in rutile, anatase and SrTiO₃, which is about 3% of a permittivity of 100, and 30% of one of 1,000. Equivalent axes can differ by as much. Four cases were repeated whole on finer meshes, which moved their gaps by under 1%.", "In the first 63 repeats in Quantum ESPRESSO, with other potentials, PBEsol's 1/ε differed by a median 3%. Soft crystals differed more: KTaO₃'s permittivity was about 330 here and 2,500 there, and BaO's 109 and 75.", "A doped cell is one arrangement, and not an average over them. So the arrangement, and the cell's shape, can decide the sign of a change, and of a trend with the share.", "The learned potential slightly favours polar forms. Of the first 135 cells that were searched again from another seed, two ended lower, by 1 and 4 meV per formula unit. "], "doubts": ["Some of these results are doubtful; see the notes after them."], "static_permittivity_along_a_b_c": {"r²SCAN+rVV10": [79.4, 90.2, 288], "PBEsol": [70.7, 75.2, 388], "LDA": [85.1, 97.2, 301]}, "mean_static_permittivity": {"r²SCAN+rVV10": 152, "PBEsol": 178, "LDA": 161}, "principal_static_permittivities": {"r²SCAN+rVV10": [66.8, 90.8, 300], "PBEsol": [46.9, 93.8, 393], "LDA": [74.6, 93.8, 315]}, "optical_permittivity_along_a_b_c": {"PBEsol on the r²SCAN+rVV10 structure": [6.43, 6.44, 7.56], "PBEsol": [6.32, 6.33, 7.46], "LDA": [6.55, 6.57, 7.69]}, "along c (the most polarisable axis in PBEsol)": {"static_permittivity's_numerical_range": {"r²SCAN+rVV10": [244, 371], "PBEsol": [302, 600], "LDA": [254, 426]}, "permittivity_between_fields_of_±1_MV_per_cm": {"r²SCAN+rVV10": 213, "PBEsol": 232, "LDA": 209}, "polarisation_gained_in_each_field_uC_per_cm2": {"r²SCAN+rVV10": [22.36, 15.22], "PBEsol": [25.4, 15.46], "LDA": [20.27, 16.53]}, "energy_stored_in_each_field_J_per_cm3": {"r²SCAN+rVV10": [7.88, 6.76], "PBEsol": [8.13, 6.73], "LDA": [8.1, 7.39]}}, "soft_mode_along_a_b_c_per_cm": {"r²SCAN+rVV10": [125, 39, 39], "PBEsol": [118, 52, 36], "LDA": [40, 26, 40]}, "its_share_of_the_ions'_permittivity": {"r²SCAN+rVV10": [0.08, 0.29, 0.26], "PBEsol": [0.08, 0.11, 0.47], "LDA": [0.16, 0.12, 0.32]}, "the_cell's_lowest_and_highest_optical_vibration_per_cm": {"PBEsol": [36, 833]}, "gap_eV": {"r²SCAN+rVV10": 2.51, "PBEsol": 2.17, "LDA": 2.11, "HSE06": 3.72, "dielectric-dependent hybrid": 3.49}, "dielectric-dependent_hybrid's_share_of_exact_exchange": 0.147, "space_group": {"r²SCAN+rVV10": "P1, whose arrangement is itself polar", "PBEsol": "P1, whose arrangement is itself polar", "LDA": "P1, whose arrangement is itself polar"}, "a_b_c_A": {"r²SCAN+rVV10": [4.637, 4.644, 3.013], "PBEsol": [4.65, 4.665, 2.999], "LDA": [4.597, 4.599, 2.981]}, "angles_deg": {"r²SCAN+rVV10": [89.8, 90.1, 92.2], "PBEsol": [89.8, 90.1, 92.6], "LDA": [89.9, 90.1, 92.0]}, "volume_per_formula_unit_A3": {"r²SCAN+rVV10": 32.41, "PBEsol": 32.5, "LDA": 31.49}, "mean_polar_shift_of_Ti_along_a_b_c_A": {"r²SCAN+rVV10": [0.018, -0.029, -0.005], "PBEsol": [0.023, -0.032, -0.01], "LDA": [0.017, -0.027, 0.0]}, "polarisation_of_the_ions'_shifts_by_formal_charges_uC_per_cm2": {"r²SCAN+rVV10": 6.7, "PBEsol": 7.6, "LDA": 6.4}, "what_explains_them_in_r²SCAN+rVV10": {"by_element": {"Ti": {"mean_bond_A": 1.936, "shortest_bond_A": 1.758, "coordination": 5.5, "largest_shift_A": 0.41, "mean_PBEsol_born_charge_along_a_b_c_e": [5.71, 5.71, 6.95]}, "Y": {"mean_bond_A": 2.22, "shortest_bond_A": 2.178, "coordination": 6.0, "largest_shift_A": 0.15, "mean_PBEsol_born_charge_along_a_b_c_e": [4.2, 4.39, 4.9]}, "O": {"largest_shift_A": 0.4, "mean_PBEsol_born_charge_along_a_b_c_e": [-2.85, -2.86, -3.46]}}, "framework's_bonds": {"ideal": 141, "lost": 1, "new": 0}, "cations_on_the_sites_beside_each_anion_vacancy": ["Ti Ti Ti"], "valence_edge": {"over_the_mean_potential_at_the_oxygen_cores_eV": 122.67, "elements'_shares": {"O": 0.98}}, "conduction_edge": {"over_the_mean_potential_at_the_oxygen_cores_eV": 125.19, "elements'_shares": {"Ti": 0.93, "O": 0.07}}}, "changes": {"from": "rutile TiO₂, stress-free", "1000 over the mean static permittivity": {"r²SCAN+rVV10": 3.5, "PBEsol": 3.5, "LDA": 2.1, "methods_agree_on_the_sign": "yes"}, "the permittivity between fields of ±1 MV/cm along the most polarisable axis": {"r²SCAN+rVV10": -91.0, "PBEsol": -183.0, "LDA": -63.0, "methods_agree_on_the_sign": "yes"}, "the gap, in eV": {"r²SCAN+rVV10": 0.3, "PBEsol": 0.3, "LDA": 0.27, "HSE06": 0.32, "dielectric-dependent hybrid": 0.49, "methods_agree_on_the_sign": "yes"}}, "r²SCAN+rVV10_structure": {"cell_A": [[-0.01, 0.013, 9.038], [9.271, -0.181, -0.011], [-0.181, 9.287, 0.014]], "fractional_positions": {"Ti": "0.0099 0.0130 0.9932; 0.3459 0.0007 0.0053; 0.5085 0.2213 0.2823; 0.6628 0.0016 0.9955; 0.8245 0.2700 0.2288; 0.9952 0.0037 0.4864; 0.1603 0.2434 0.7449; 0.3294 0.9840 0.5048; 0.4955 0.2493 0.7516; 0.6754 0.9979 0.5069; 0.8289 0.2459 0.7591; 0.0003 0.4979 0.0005; 0.3193 0.5248 0.9699; 0.5094 0.7224 0.2731; 0.6827 0.5251 0.9738; 0.8260 0.7705 0.2313; 0.9856 0.5010 0.4967; 0.1648 0.7605 0.7425; 0.3263 0.4870 0.5138; 0.5002 0.7579 0.7433; 0.6698 0.4931 0.5129; 0.8360 0.7600 0.7407", "Y": "0.1698 0.2570 0.2485; 0.1691 0.7366 0.2409", "O": "0.9745 0.1535 0.1427; 0.9711 0.3490 0.3525; 0.1700 0.0805 0.4096; 0.1667 0.4292 0.0866; 0.3664 0.1607 0.1442; 0.3648 0.3492 0.3581; 0.5022 0.0876 0.4168; 0.6644 0.1548 0.1511; 0.6636 0.3499 0.3460; 0.8281 0.0925 0.4110; 0.8265 0.4073 0.0853; 0.9993 0.1505 0.6545; 0.9987 0.3491 0.8468; 0.1652 0.1087 0.9040; 0.1709 0.3906 0.6031; 0.3333 0.1488 0.6578; 0.3378 0.3509 0.8564; 0.5046 0.0956 0.8962; 0.5029 0.3987 0.6091; 0.6661 0.1524 0.6555; 0.6631 0.3476 0.8568; 0.8304 0.0995 0.8959; 0.8287 0.4011 0.6062; 0.9687 0.6478 0.1422; 0.9800 0.8490 0.3505; 0.1667 0.5709 0.4105; 0.1687 0.9240 0.0920; 0.3688 0.6274 0.1458; 0.3560 0.8444 0.3554; 0.5035 0.5948 0.4154; 0.5020 0.9069 0.0879; 0.6666 0.6452 0.1502; 0.6654 0.8451 0.3501; 0.8295 0.5927 0.4170; 0.8289 0.9051 0.0925; 0.0016 0.6547 0.6541; 0.9992 0.8536 0.8442; 0.1584 0.6137 0.9022; 0.1660 0.8954 0.5959; 0.3326 0.6489 0.6581; 0.3324 0.8482 0.8468; 0.5046 0.5940 0.8998; 0.5013 0.8989 0.6060; 0.6663 0.6537 0.6555; 0.6688 0.8459 0.8473; 0.8366 0.6020 0.8895; 0.8331 0.9028 0.6007"}}, "notes_on_the_results": {"doubts": ["In r²SCAN+rVV10, PBEsol and the LDA a vibration that carries a dipole is so soft that the static permittivity along c (the most polarisable axis in PBEsol) is uncertain by more than 20%.", "In PBEsol a field of 1 MV/cm seems to switch the cell to another polarisation or form, which may even lie slightly lower, so the permittivity between the fields includes that jump, and may not be reversible.", "In r²SCAN+rVV10, PBEsol and the LDA the cell is polar, so its permittivity may be a frozen ferroelectric's, and far from that at room temperature."]}, "run_times": ["a search with the learned potential PET-MAD, 2 runs (71 atoms): 620 to 860 s each on 16 vCPUs (AMD EPYC, Intel Xeon).", "a search with the learned potential PET-MAD, 2 runs (71 atoms): 839 to 860 s each on 32 vCPUs (AMD EPYC).", "PBEsol relaxation in VASP, 18 runs (71 atoms): 652 to 1,320 s each on 32 vCPUs (AMD EPYC, Intel Xeon).", "PBEsol forces on displaced atoms in VASP, 66 runs (71 atoms): 1,823 to 5,632 s each on 32 vCPUs (AMD EPYC, Intel Xeon).", "r²SCAN+rVV10 relaxation in VASP, 3 runs (71 atoms): 3,043 to 4,152 s each on 32 vCPUs (AMD EPYC, Intel Xeon).", "PBEsol permittivity and Born charges by perturbation theory in VASP, 3 runs (71 atoms): 5,740 to 10,398 s each on 32 vCPUs (AMD EPYC).", "r²SCAN+rVV10 forces on displaced atoms in VASP, 29 runs (71 atoms): 1,476 to 3,708 s each on 32 vCPUs (AMD EPYC, Intel Xeon).", "r²SCAN+rVV10 relaxation under constant forces in VASP, 8 runs (71 atoms): 2,004 to 4,242 s each on 32 vCPUs (AMD EPYC, Intel Xeon).", "r²SCAN+rVV10 levels on a fine mesh in VASP (71 atoms): 4,634 s on 32 vCPUs (AMD EPYC).", "PBEsol relaxation under constant forces in VASP, 6 runs (71 atoms): 936 to 1,413 s each on 32 vCPUs (AMD EPYC, Intel Xeon).", "PBEsol levels on a fine mesh in VASP, 3 runs (71 atoms): 2,201 to 3,021 s each on 32 vCPUs (AMD EPYC).", "LDA relaxation in VASP, 4 runs (71 atoms): 624 to 1,340 s each on 32 vCPUs (AMD EPYC).", "LDA forces on displaced atoms in VASP, 18 runs (71 atoms): 791 to 3,540 s each on 32 vCPUs (AMD EPYC, Intel Xeon).", "LDA permittivity and Born charges by perturbation theory in VASP (71 atoms): 6,095 s on 32 vCPUs (AMD EPYC).", "LDA relaxation under constant forces in VASP, 6 runs (71 atoms): 556 to 1,425 s each on 32 vCPUs (AMD EPYC, Intel Xeon).", "LDA levels on a fine mesh in VASP (71 atoms): 2,467 s on 32 vCPUs (AMD EPYC).", "HSE06 single point in VASP, 2 runs (71 atoms): 3,676 to 5,355 s each on 32 vCPUs (AMD EPYC).", "dielectric-dependent hybrid single point in VASP (71 atoms): 5,871 s on 32 vCPUs (AMD EPYC)."]}